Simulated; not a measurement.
{"formula": "Sn4TeSe2S", "space_group": "P2/m", "property": "lattice thermal conductivity", "of": {"temperature_K": 300}, "method": {"name": "harmonic phonons by finite displacements in r²SCAN+rVV10", "program": "Our DFT code for the forces and phonopy 4.13 for the interpolation, with our own scripts for the force constants and sums", "known_error": "In our tests of r²SCAN, 11 of 136 crystals with a measured structure had an imaginary mode, and in 7 crystals whose lowest mode was at 20i to 73i cm⁻¹, VASP's lay within 9 cm⁻¹ of it."}, "notes": ["The electrons are smeared by 0.15 eV, which weakens any anomaly that comes from the Fermi surface.", "In a metal an imaginary mode can depend on the functional: in our test on a compound without moments, one of about 70i cm⁻¹ in r²SCAN was a real 75 in PBEsol.", "The k-points can move a metal's low modes far: in our tests a denser mesh raised one by half in one metal, and made a large imaginary one real in another.", "Wavevectors q are in the reciprocal axes of the conventional cell.", "The values leave out spin–orbit coupling."], "caution": "Some of these results are doubtful; see the notes after them.", "structure": {"cell": {"a": 7.373, "b": 4.268, "c": 7.39, "beta": 109.56}, "sites": [["Sn", "2m", 0.2615, 0, 0.751], ["Sn", "2n", 0.2651, 0.5, 0.2568], ["Te", "1a", 0, 0, 0], ["Se", "1f", 0, 0.5, 0.5], ["Se", "1g", 0.5, 0, 0.5], ["S", "1e", 0.5, 0.5, 0]], "relaxed_in": "r²SCAN+rVV10", "starting_structure": "a calculated one from the Alexandria database"}, "values": {"conductivity_W_per_m_K": null}, "ground_state": {"method": "r²SCAN+rVV10", "program": "our DFT code", "energy_above_hull_meV_per_atom": 74, "magnetic_order": "none"}, "notes_on_the_results": {"notes": ["No conductivity was calculated, since the Boltzmann equation needs every phonon to be real.", "The imaginary modes weren't calculated again with more k-points, although too few can make one where the bands are steep.", "There are imaginary modes at 4 of the 8 wavevectors that were calculated. The lowest calculated mode is 84i cm⁻¹ at q = (1/2, 1/2, 1/2). It has 48% of its kinetic energy on Sn, 29% on S and 22% on Se. S moves furthest. So the crystal, as calculated, would distort at 0 K, unless zero-point motion prevents it. Heat can make such a structure stable, which harmonic phonons can't show."]}, "run_times": {"this_property": ["Our DFT code, r²SCAN+rVV10 single point, 77 runs: from 8 s (8 atoms, 384 k-points) to 1.8 min (16 atoms, 192 k-points) on 16 vCPUs, summing to 58 min.", "phonopy, phonon spectrum and thermal properties from given force constants (8 atoms): 1 s on 4 vCPUs (AMD EPYC).", "phonopy, phonon density of states from given force constants (8 atoms): 1 s on 4 vCPUs (AMD EPYC).", "Together these used 16 vCPU-hours."]}}